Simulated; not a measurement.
{"formula": "Y2PdGa2", "space_group": "C2/m", "property": "electric field gradients and quadrupole couplings", "method": {"name": "r²SCAN", "program": "our DFT code", "known_error": "In our tests on 74 crystals, 83 quadrupole couplings of various elements lay typically 10% from the measured ones, and within 25% four times in five, though small ones can be far off."}, "notes": ["The gradients are for atoms at rest. Vzz is the tensor's principal value of largest size. A coupling is the size of eQVzz/h, for the isotope's tabulated quadrupole moment Q (Stone, IAEA, INDC(NDS)-0833, 2021). A site's number counts its element's sites in the structure's order.", "The gradient at Pd is what is left of large parts that cancel. In our repeats of gradients over 0.3 × 10²¹ V/m² that passed our other checks, our DFT code's and VASP's sizes differed by over a quarter at 3 of 36 sites of Pd and 12 of 55 of Pt."], "caution": "Some of these results are doubtful; see the notes after them.", "structure": {"cell": {"a": 10.625, "b": 4.319, "c": 10.527, "beta": 117.4}, "sites": [["Y", "4i", 0.0109, 0, 0.3291], ["Y", "4i", 0.188, 0, 0.1145], ["Pd", "4i", 0.2743, 0, 0.6551], ["Ga", "4i", 0.3592, 0, 0.4427], ["Ga", "4i", 0.4768, 0, 0.111]], "relaxed_in": "r²SCAN", "starting_structure": "a calculated one from the Alexandria database"}, "values": {"sites": {"Y1": {"Vzz_1e21_V_per_m2": 2.33, "asymmetry": 0.32}, "Y2": {"Vzz_1e21_V_per_m2": -2.52, "asymmetry": 0.87}, "Pd": {"Vzz_1e21_V_per_m2": 6.39, "asymmetry": 0.43, "isotope": "105Pd", "quadrupole_coupling_size_MHz": 102, "highest_NQR_line_MHz": 29.6}, "Ga1": {"Vzz_1e21_V_per_m2": -5.36, "asymmetry": 0.82, "Vzz_axis": "along b", "isotope": "69Ga", "quadrupole_coupling_size_MHz": 22.2, "highest_NQR_line_MHz": 12.3}, "Ga2": {"Vzz_1e21_V_per_m2": 1.94, "asymmetry": 0.44, "Vzz_axis": "at 27° to its shortest bond (to Ga)", "isotope": "69Ga", "quadrupole_coupling_size_MHz": 8.01, "highest_NQR_line_MHz": 4.13}}}, "ground_state": {"method": "r²SCAN", "program": "our DFT code", "energy_above_hull_meV_per_atom": 19, "magnetic_order": "none"}, "notes_on_the_results": {"notes": ["By Löwdin's projections, Ga1's p orbital along the axis of Vzz holds 0.89 electrons, and the two across it 0.80 each on average; Ga2's p orbital along the axis of Vzz holds 0.80 electrons, and the two across it 0.93 each on average. These counts move charge from anions to cations, so they compare only between sites with like neighbours, and to about 0.03 electron. In our tests an imbalance of under 0.2 electron followed the gradient poorly.", "At Y1, Y2 and Pd, a coarser mesh of k-points may change the gradient by up to a quarter, or by 0.04 × 10²¹ V/m² where it is small.", "Where the asymmetry is near 1, Vzz's sign and axis say little."]}, "run_times": {"this_property": ["Our DFT code, r²SCAN single point with electric field gradients, 2 runs (10 atoms): 25 s (960 k-points) and 52 s (2,304 k-points) on 16 vCPUs (AMD EPYC).", "Our DFT code, r²SCAN single point (10 atoms, 480 k-points): 20 s on 16 vCPUs (AMD EPYC).", "Together these used 26 vCPU-minutes."]}}